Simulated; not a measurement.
{"material": "amorphous Sn₆₂In₂₁Al₁₇ oxide", "family": "amorphous oxide semiconductors", "design": {"base": "Sn", "second": "In", "second_percent": 21, "third": "Al", "third_percent": 17, "fourth": null, "fourth_percent": 0}, "nominal_atomic_percent": {"Al": 6.05, "In": 7.47, "O": 64.41, "Sn": 22.06}, "method": "One cell of this glass, which learned potentials quenched from the melt and DFT then relaxed. One cell's values scatter about the glass's. Springs kept the hot anions from pairing. So fast a quench leaves more disorder than a real glass has, and the composition may really crystallise or unmix. VASP then calculated the cells in r²SCAN+rVV10 at one k-point, without spin. A cell counts as relaxed if no force is over 0.15 eV/Å. A learned potential proposes how the ions follow a strain or a field, and directions in which it slides are pinned. That can leave one cell's modulus a fifth too high. The moduli are Voigt's averages, an upper bound. Neighbours are counted within 1.32 times the cation's usual distance to its three nearest anions, and their means are over the cations. The mean bond length averages each kind of bond's median. The formation energy is from the elements' crystals and molecules, whose runs had their own cutoff and k-meshes, with no correction. The electrons' responses are plain r²SCAN's. ε∞ is from our DFT code, by perturbation theory on a 3×3×3 mesh, with the cells as VASP had relaxed them. The ions' part of κ is VASP's, with Born charges from a finite field at one k-point. The spectrum is VASP's, of independent electrons on a 3×3×3 mesh, with the empty bands raised by HSE06's shift. Tauc's line is fitted where α is 30,000 to 200,000 per cm, and no gap is given where it ends well below the cells' lowest transitions. The index is at 633 nm, from our DFT code's ε∞, with that spectrum's dispersion.", "check_against_measurements": {"summary": "Against measurements on dense films and bulk glasses of oxides and oxynitrides, this method's mean error, and its root-mean-square error in a change, were: density 1% low and 5% (45 cases); Young's modulus 18% low and 21% (29 cases); index 1% high and 3% (34 cases); dielectric constant κ 3% low and 37% (76 cases); Tauc gap 13% low and 23% (31 cases, and 1 with no value). Over amorphous materials of all sorts, they were 1% high and 2% for 50 bond lengths, and 1% high and 13% for 53 coordination numbers. No formation energy or thermal conductivity was compared. Those cases had ε∞ from VASP's finite field at one k-point, so the index and κ with our DFT code's ε∞ haven't been compared with measurements.", "properties": {"density": {"bar": "met", "least_change_taken_as_resolved": "12%"}, "Young's modulus": {"bar": "missed, with an error in a change of 21% (23% among films), against a bar of 11% and 64% for predicting no change", "least_change_taken_as_resolved": "26%"}, "refractive index": {"bar": "missed, with an error in a change of 4.1% among films, against a bar of 3.5% and 19% for predicting no change", "least_change_taken_as_resolved": "7%"}, "dielectric constant κ": {"bar": "missed, with an error in a change of 37% (45% among films), against a bar of 15% and 90% for predicting no change", "least_change_taken_as_resolved": "57%"}, "mean bond length": {"bar": "missed, with an error in a change of 2.7% among films, against a bar of 2% and 22% for predicting no change", "least_change_taken_as_resolved": "4%"}, "mean coordination number": {"bar": "missed, with an error in a change of 13% (15% among films), against a bar of 10% and 69% for predicting no change", "least_change_taken_as_resolved": "17%"}}}, "atoms_in_the_cell": {"Al": 7, "In": 7, "O": 67, "Sn": 23}, "density_g_per_cm3": 6.267, "youngs_modulus_gpa": 140.631, "mean_coordination": 5.622, "mean_bond_length_angstrom": 2.046, "formation_energy_ev_per_atom": -2.009, "static_dielectric_constant": 14.374, "refractive_index": 2.087, "bulk_modulus_gpa": 133.116, "shear_modulus_gpa": 53.111, "electronic_dielectric_constant": 4.154, "hse06_gap_between_levels_at_gamma_ev": 2.25, "failures": [], "structure_from_the_learned_potential": {"cubic_cell_side_angstrom": 10.828, "positions_angstrom": {"Al": [[4.653, 4.912, 2.453], [6.388, 7.014, 8.218], [9.28, 2.499, 7.009], [4.693, 5.596, 10.017], [9.745, 0.75, 1.633], [6.438, 9.022, 5.753], [6.94, 0.929, 2.019]], "In": [[6.238, 1.365, 5.526], [0.536, 3.779, 1.826], [7.879, 3.407, 3.245], [2.91, 7.808, 8.429], [1.906, 1.358, 10.231], [9.521, 5.848, 8.684], [3.783, 2.212, 3.483]], "O": [[9.713, 8.226, 0.371], [5.615, 0.893, 0.791], [1.961, 8.166, 10.359], [8.808, 4.996, 10.806], [6.13, 10.077, 2.5], [2.218, 8.554, 4.856], [1.587, 2.591, 3.341], [0.467, 5.658, 9.545], [7.552, 2.654, 6.51], [4.468, 6.484, 5.426], [1.957, 2.65, 8.477], [4.066, 1.299, 5.546], [6.24, 4.719, 3.289], [3.243, 6.168, 2.639], [5.491, 1.075, 7.474], [8.48, 1.167, 3.029], [2.678, 5.658, 7.72], [1.691, 3.286, 0.197], [4.748, 6.999, 8.913], [7.916, 7.306, 9.288], [5.467, 5.58, 0.83], [6.028, 1.835, 3.51], [3.431, 8.736, 2.078], [8.781, 3.798, 8.414], [4.843, 9.252, 4.954], [10.206, 7.021, 4.202], [2.394, 3.116, 6.053], [8.33, 0.049, 0.808], [9.727, 9.446, 8.916], [10.538, 3.573, 6.234], [9.892, 1.318, 8.126], [0.354, 10.815, 0.715], [8.189, 6.606, 2.181], [0.969, 8.439, 2.127], [4.872, 3.743, 6.867], [9.952, 2.37, 0.815], [9.799, 1.371, 5.494], [9.947, 6.408, 6.708], [3.015, 5.821, 10.621], [6.431, 5.352, 9.337], [7.287, 7.796, 4.833], [4.26, 3.308, 1.642], [1.479, 0.514, 6.201], [6.836, 8.249, 0.659], [1.362, 5.82, 5.225], [3.629, 9.665, 7.48], [10.806, 0.292, 3.157], [7.055, 10.554, 9.253], [10.209, 9.458, 5.825], [7.265, 2.747, 1.29], [4.185, 3.941, 9.524], [0.516, 5.932, 1.631], [1.33, 10.594, 9.054], [8.949, 9.129, 2.993], [6.681, 2.688, 9.523], [5.581, 7.137, 3.093], [2.921, 0.379, 1.059], [4.456, 9.297, 10.105], [3.987, 1.286, 9.453], [9.986, 3.954, 3.374], [6.243, 8.637, 7.429], [3.901, 4.216, 4.081], [7.407, 10.451, 5.367], [1.123, 8.48, 7.523], [8.134, 4.766, 4.925], [6.755, 5.818, 6.912], [2.924, 0.16, 3.692]], "Sn": [[8.454, 3.042, 10.476], [5.032, 2.57, 10.758], [0.824, 2.199, 5.144], [6.476, 5.933, 4.867], [7.111, 8.341, 2.751], [8.132, 9.33, 10.259], [4.615, 10.023, 1.062], [0.021, 10.537, 7.487], [9.226, 10.589, 4.426], [10.093, 5.153, 5.062], [3.698, 2.2, 7.485], [5.26, 10.264, 8.578], [3.138, 4.957, 5.822], [3.165, 10.283, 5.602], [2.193, 6.995, 1.161], [0.519, 7.676, 5.81], [1.65, 10.318, 2.354], [7.308, 6.247, 0.313], [10.051, 7.407, 2.251], [3.854, 7.734, 3.882], [6.665, 3.931, 7.833], [0.365, 9.258, 10.241], [2.019, 4.496, 9.35]]}}, "structure_relaxed_by_dft": {"cubic_cell_side_angstrom": 10.831, "positions_angstrom": {"Al": [[4.655, 4.913, 2.456], [6.391, 7.019, 8.219], [9.283, 2.504, 7.011], [4.693, 5.596, 10.016], [9.747, 0.749, 1.631], [6.444, 9.026, 5.758], [6.944, 0.935, 2.021]], "In": [[6.243, 1.367, 5.528], [0.538, 3.785, 1.826], [7.88, 3.413, 3.249], [2.911, 7.81, 8.439], [1.902, 1.362, 10.231], [9.514, 5.86, 8.689], [3.787, 2.212, 3.478]], "O": [[9.72, 8.227, 0.369], [5.61, 0.903, 0.804], [1.947, 8.16, 10.363], [8.8, 4.991, 10.817], [6.133, 10.086, 2.501], [2.217, 8.552, 4.865], [1.59, 2.581, 3.331], [0.46, 5.643, 9.542], [7.558, 2.664, 6.505], [4.473, 6.485, 5.427], [1.956, 2.649, 8.477], [4.069, 1.296, 5.543], [6.249, 4.728, 3.282], [3.245, 6.164, 2.64], [5.5, 1.077, 7.478], [8.487, 1.169, 3.027], [2.682, 5.657, 7.719], [1.687, 3.293, 0.192], [4.752, 7.002, 8.915], [7.91, 7.315, 9.295], [5.462, 5.574, 0.828], [6.038, 1.839, 3.507], [3.436, 8.735, 2.079], [8.789, 3.792, 8.42], [4.848, 9.252, 4.96], [10.206, 7.022, 4.204], [2.389, 3.119, 6.049], [8.332, 0.047, 0.806], [9.718, 9.451, 8.907], [10.537, 3.575, 6.233], [9.902, 1.324, 8.134], [0.348, 10.81, 0.713], [8.194, 6.606, 2.185], [0.975, 8.433, 2.149], [4.872, 3.743, 6.873], [9.966, 2.366, 0.805], [9.804, 1.365, 5.504], [9.945, 6.413, 6.715], [3.014, 5.827, 10.618], [6.435, 5.359, 9.34], [7.287, 7.797, 4.836], [4.256, 3.312, 1.641], [1.485, 0.517, 6.202], [6.837, 8.25, 0.666], [1.367, 5.825, 5.227], [3.627, 9.665, 7.48], [10.809, 0.284, 3.154], [7.039, 10.56, 9.274], [10.221, 9.462, 5.817], [7.281, 2.747, 1.289], [4.186, 3.943, 9.521], [0.516, 5.932, 1.633], [1.332, 10.6, 9.05], [8.954, 9.132, 2.996], [6.677, 2.702, 9.532], [5.577, 7.146, 3.085], [2.917, 0.377, 1.059], [4.453, 9.293, 10.111], [3.99, 1.278, 9.459], [9.997, 3.943, 3.381], [6.248, 8.641, 7.434], [3.909, 4.214, 4.082], [7.412, 10.452, 5.362], [1.123, 8.48, 7.529], [8.142, 4.78, 4.928], [6.751, 5.816, 6.915], [2.926, 0.153, 3.691]], "Sn": [[8.462, 3.038, 10.473], [5.026, 2.572, 10.758], [0.824, 2.202, 5.142], [6.48, 5.933, 4.87], [7.113, 8.347, 2.756], [8.131, 9.33, 10.26], [4.616, 10.028, 1.064], [0.02, 10.541, 7.485], [9.232, 10.591, 4.424], [10.101, 5.157, 5.063], [3.697, 2.199, 7.48], [5.249, 10.269, 8.582], [3.142, 4.958, 5.821], [3.166, 10.283, 5.601], [2.195, 6.994, 1.166], [0.515, 7.674, 5.817], [1.651, 10.315, 2.352], [7.303, 6.248, 0.325], [10.054, 7.412, 2.253], [3.852, 7.731, 3.887], [6.666, 3.932, 7.838], [0.36, 9.265, 10.231], [2.02, 4.497, 9.344]]}}, "run_times": ["r²SCAN response to a field in our DFT code, 4 runs (101 to 104 atoms): 26 to 29 s each on one H100."]}